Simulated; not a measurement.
{"formula": "C5H2AgN5", "space_group": "Pna2_1", "property": "band gap", "method": {"name": "HSE06, without phonons or spin–orbit coupling, but for the values that name the coupling", "program": "dft", "known_error": "In our tests on 80 compounds of Cu or Ag, HSE06 missed the measured gap by 0.35 eV on average, and was usually too narrow."}, "notes": ["Coordinates of k are in the reciprocal axes of the conventional cell."], "structure": {"cell": {"a": 7.318, "b": 14.762, "c": 5.26}, "sites": [["Ag", "4a", 0.0394, 0.1926, 0], ["C", "4a", 0.1215, 0.4043, 0.1361], ["C", "4a", 0.1453, 0.966, 0.097], ["C", "4a", 0.1934, 0.8772, 0.0333], ["C", "4a", 0.2049, 0.351, 0.3228], ["C", "4a", 0.2171, 0.7319, 0.0305], ["N", "4a", 0.0502, 0.4462, 0.9784], ["N", "4a", 0.109, 0.041, 0.1383], ["N", "4a", 0.1446, 0.801, 0.1664], ["N", "4a", 0.1906, 0.2584, 0.3209], ["N", "4a", 0.21, 0.644, 0.1045], ["H", "4a", 0.1061, 0.624, 0.2192], ["H", "4a", 0.2555, 0.0982, 0.4691]], "relaxed_in": "r²SCAN+rVV10", "starting_structure": "a measured one from the Crystallography Open Database"}, "values": {"band_gap_eV": 3.16, "gap_type": "direct", "valence_top_at": "zone-boundary point k = (0, 0.5, 0.5)", "conduction_bottom_at": "zone-boundary point k = (0, 0.5, 0.5)", "least_direct_gap_eV": 3.16, "band_gap_with_spin_orbit_eV": 3.16}, "ground_state": {"method": "r²SCAN+rVV10", "program": "dft", "energy_above_hull_meV_per_atom": 279, "band_gap_eV": 2.39, "magnetic_order": "none"}, "notes_on_the_results": {"notes": ["Spin–orbit coupling doesn't change the gap in r²SCAN on this structure, and so is taken not to change HSE06's."]}, "run_times": {"this_property": ["HSE06 single point with band energies (52 atoms, 30 k-points, bands at 6 k-points): 52 s on 32 vCPUs (AMD EPYC).", "r²SCAN single point (52 atoms, 24 k-points): 44 s on 4 vCPUs (AMD EPYC).", "r²SCAN single point (52 atoms, 64 k-points): 16 s on 16 vCPUs (AMD EPYC).", "r²SCAN single point with band energies, 2 runs (52 atoms, 24 k-points): 14 s (bands at 4 k-points) and 29 s (bands at 42 k-points) on 16 vCPUs (AMD EPYC).", "r²SCAN+SOC single point with band energies (52 atoms, 24 k-points, with a search for the band edges over many further k-points): 3.7 min on 16 vCPUs (AMD EPYC).", "Together these used 1.8 vCPU-hours.", "Of these, the runs added for a study of the band edges with spin–orbit coupling (methods run: r²SCAN, r²SCAN+SOC) used 77 vCPU-minutes.", "A calculation may also rest on runs that weren't added for it."]}}